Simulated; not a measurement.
{"formula": "LaCo3P2", "space_group": "Pmmn", "property": "relaxed structure and formation energy", "method": {"name": "r²SCAN", "program": "dft", "known_error": "On magnetic metals in our tests, it missed measured formation enthalpies by 0.08 eV per atom and volumes by 2% on average. Its competing phases and elements may have used any of our builds. Put on one zero, their energies agreed within 0.13 meV per atom in nine of ten, but about one magnetic run in fifty ended in another state."}, "notes": ["A learned potential took the relaxation's first steps, and DFT finished it. No distortion of lower symmetry was looked for, except any that an order of spins or orbitals brings, so the crystal may be unstable against one.", "The hull is built from a list of measured and predicted phases of these elements, in the same method. Most of those were relaxed by a learned potential and then loosely by DFT, which in a few left the potential's cell as it was.", "In our tests the cohesive energies of 22 transition metals missed by 0.4 eV per atom on average, and a compound carries its elements' errors in proportion.", "The states at the Fermi level are averaged over about 0.1 eV.", "A label such as La1 counts that element's sites, in the structure's order.", "The formation energy is relative to double hcp La, ferromagnetic fcc Co (lower in r²SCAN than its usual form) and black P (measured enthalpies usually start from red P or else from white P, which lies higher).", "Our list of phases has no other structure of this formula, so none was compared.", "r²SCAN puts the magnetic metals Cr, Fe and Co too low in energy beside many of their compounds, so one that has been made can seem unstable, most of all where that element is among its competing phases. In our tests, the formation energies of CoSb, Co₂P, Zr₂Co, HfCo₂, FeGe, FeSi and Cr₃Si lay about 0.1 to 0.2 eV per atom above measured ones, but those of Pt's alloys with Cr or Fe (CrPt₃, FePt, FePt₃ and Fe₃Pt) lay about as far below.", "r²SCAN can give a metal moments that are too large, or that the real one lacks, and can choose the wrong order."], "values": {"formation_energy_eV_per_atom": -0.769, "energy_above_hull_meV_per_atom": 73, "cohesive_energy_eV_per_atom": 4.92, "band_gap_eV": 0.0, "states_at_fermi_level_per_eV_per_atom": 0.54, "unenhanced_sommerfeld_coefficient_mJ_per_K2_per_mol_of_atoms": 1.27, "density_g_per_cm3": 7.44, "volume_Å3_per_atom": 14.05, "magnetic_order": "ferrimagnetic", "kind_of_order_is_decided_in_this_method": true, "net_moment_μB_per_formula_unit": 1.4, "dimensions_of_bonding": 3, "is_polar": false, "nearest_neighbours_Å": {"Co–P": 2.15, "La–P": 2.91, "La–Co": 2.93}, "neighbours": {"La1": "10 Co at 3.00 to 3.24 Å, 6 P (2 at 3.01 and 4 at 3.08 Å) and 4 La (2 at 3.83 and 2 at 3.91 Å) [LaP₆ trigonal prism; 2 more P at 3.56 Å]", "La2": "6 P (2 at 2.91, 2 at 2.97 and 2 at 2.98 Å) and 9 Co at 2.93 to 3.19 Å [LaP₆ trigonal prism; 1 more P at 3.71 Å]", "Co1": "4 P (2 at 2.15 and 2 at 2.27 Å), 6 Co (4 at 2.61 and 2 at 2.79 Å) and 2 La at 3.11 Å [CoP₄ tetrahedron, angles 97 to 115°]", "Co2": "5 P (1 at 2.30 and 4 at 2.58 Å) and 8 Co (2 at 2.60, 2 at 2.79 and 4 at 2.82 Å)", "Co3": "3 P (1 at 2.28 and 2 at 2.44 Å) and 6 La (4 at 2.93 and 2 at 3.00 Å) [CoP₃ trigonal plane]", "Co4": "4 P (1 at 2.33 and 3 at 2.35 Å), 5 Co (1 at 2.43, 2 at 2.78 and 2 at 2.82 Å) and 3 La (2 at 3.03 and 1 at 3.17 Å) [CoP₄ tetrahedron, angles 107 to 114°]", "Co5": "4 P (2 at 2.23, 1 at 2.27 and 1 at 2.43 Å), 4 Co (2 at 2.78 and 2 at 2.82 Å) and 4 La (1 at 3.01, 2 at 3.08 and 1 at 3.24 Å) [CoP₄ tetrahedron, angles 103 to 119°]", "Co6": "4 P (1 at 2.22, 1 at 2.27 and 2 at 2.32 Å), 5 Co (1 at 2.60 and 4 at 2.61 Å) and 3 La (1 at 3.08 and 2 at 3.19 Å) [CoP₄ tetrahedron]", "P1 and P3": "7 Co at 2.15 to 2.58 Å and 2 La at 2.91 to 3.01 Å", "P2": "5 Co (2 at 2.22, 2 at 2.27 and 1 at 2.28 Å) and 4 La at 2.98 Å", "P4": "5 Co at 2.23 to 2.44 Å and 4 La (2 at 2.97 and 2 at 3.08 Å)"}, "lowest_mixture_of_other_formulas": [{"formula": "LaCo5P3", "space_group": "Cmcm", "share_of_atoms": 0.75, "formation_energy_eV_per_atom": -0.718, "structure_is_from": "the Materials Project"}, {"formula": "LaP", "space_group": "Fm-3m", "share_of_atoms": 0.167, "formation_energy_eV_per_atom": -1.823, "structure_is_from": "the Materials Project"}, {"formula": "Co", "share_of_atoms": 0.083}], "energy_above_that_mixture_meV_per_atom": 73}, "structure": {"origin_choice": 2, "cell": {"a": 3.828, "b": 10.601, "c": 12.464}, "sites": [["La", "2a", 0.25, 0.25, 0.02], ["La", "4e", 0.25, 0.0669, 0.2921], ["Co", "2a", 0.25, 0.25, 0.4872], ["Co", "2b", 0.25, 0.75, 0.3504], ["Co", "2b", 0.25, 0.75, 0.7946], ["Co", "4e", 0.25, 0.1354, 0.7847], ["Co", "4e", 0.25, 0.5494, 0.0716], ["Co", "4e", 0.25, 0.5836, 0.5034], ["P", "2b", 0.25, 0.75, 0.1662], ["P", "2b", 0.25, 0.75, 0.6115], ["P", "4e", 0.25, 0.0977, 0.6009], ["P", "4e", 0.25, 0.549, 0.8891]], "relaxed_in": "r²SCAN", "before_relaxation": {"source": "a guess, made by putting other elements into another crystal's structure, and relaxing or resizing it with learned potentials", "space_group": "Pmmn", "origin_choice": 2, "cell": {"a": 3.793, "b": 10.69, "c": 12.443}, "sites": [["La", "2a", 0.25, 0.25, 0.0201], ["La", "4e", 0.25, 0.0672, 0.2934], ["Co", "2a", 0.25, 0.25, 0.488], ["Co", "2b", 0.25, 0.75, 0.3503], ["Co", "2b", 0.25, 0.75, 0.7963], ["Co", "4e", 0.25, 0.1347, 0.7856], ["Co", "4e", 0.25, 0.5475, 0.0709], ["Co", "4e", 0.25, 0.5837, 0.5038], ["P", "2b", 0.25, 0.75, 0.1664], ["P", "2b", 0.25, 0.75, 0.6111], ["P", "4e", 0.25, 0.0979, 0.6011], ["P", "4e", 0.25, 0.5498, 0.8886]]}}, "notes_on_the_results": {"notes": ["Through its 6 P, each La shares faces with 2 La, edges with 2 La and 10 Co, and corners with 4 La (La–P–La 130 to 132°) and 14 Co. Through its 3 to 5 P, each Co shares edges with 2 to 6 La and 0 to 10 Co, and corners with 0 to 8 La and 8 to 12 Co (Co–P–Co 105 to 150°).", "The relaxed crystal is itself among the listed phases, one built by analogy with a form of PrCo₃P₂."]}, "run_times": {"relaxation_and_ground_state": ["The learned potential PET-OMat, first guess at the structure, which DFT may not use (36 atoms): 15 s on 4 vCPUs (AMD EPYC).", "r²SCAN single point (36 atoms, 20 k-points, spin-polarised): 5.5 min on 4 vCPUs (Intel Xeon).", "r²SCAN single point, 7 runs (36 atoms, 84 k-points, spin-polarised, light settings): 2.3 to 12 min each on 32 vCPUs (Intel Xeon), summing to 64 min.", "r²SCAN single point, 3 runs (36 atoms, 84 k-points, spin-polarised, light settings): 5.7 to 9.8 min each on 16 vCPUs (Intel Xeon), summing to 23 min.", "r²SCAN relaxation, 3 runs (spin-polarised): from 2.2 min (36 atoms, 84 k-points, 5 steps) to 5.2 min (72 atoms, 54 k-points, 7 steps) on 16 vCPUs (Intel Xeon), summing to 11 min.", "r²SCAN single point, 68 runs: from 23 s to 8.9 min (both of those: 36 atoms, 84 k-points, spin-polarised, light settings) on 16 vCPUs, summing to 2.7 h.", "r²SCAN single point, with its SCF unconverged, 5 runs (36 atoms, 84 k-points, spin-polarised, light settings): 6.5 to 32 min each on 16 vCPUs (Intel Xeon), summing to 73 min.", "r²SCAN single point with band energies (36 atoms, 192 k-points, bands at 120 k-points, spin-polarised): 3.6 min on 16 vCPUs (Intel Xeon).", "Together these used 107 vCPU-hours."]}}